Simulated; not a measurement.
{"formula": "Ta3Nb2B6", "space_group": "Cmmm", "property": "plasma frequency and Fermi velocity", "method": {"name": "r²SCAN", "program": "The DFT code and BoltzTraP2 26.3.1", "known_error": "In our tests on 28 metals, its plasma frequencies missed the measured ones by 13% in the median and were mostly too high, most of all in the magnets Fe and FeSn, at 1.7 and 2.6 times the measured."}, "notes": ["BoltzTraP2 interpolated the bands from 818 irreducible k-points. The sums over the Fermi surface are at 300 K, without spin–orbit coupling. The plasma frequency is Drude's, unscreened. All electrons are taken to have one mean free path λ, which isn't calculated. Correlations that make electrons heavier are left out."], "values": {"plasma_frequency_eV": 5.15, "rms_fermi_velocity_1e5_m_per_s": 6.5, "resistivity_times_mean_free_path_1e-16_ohm_m2": 12.7, "lowest_plasma_frequency_eV": 4.9, "highest_plasma_frequency_eV": 5.42, "resistivity_times_mean_free_path_along_best_axis_1e-16_ohm_m2": 11.4, "resistivity_times_mean_free_path_along_worst_axis_1e-16_ohm_m2": 14.0}, "structure": {"cell": {"a": 3.145, "b": 22.72, "c": 3.295}, "sites": [["Ta", "2a", 0, 0, 0], ["Ta", "4i", 0, 0.3859, 0], ["Nb", "4j", 0, 0.1942, 0.5], ["B", "4i", 0, 0.2728, 0], ["B", "4j", 0, 0.0821, 0.5], ["B", "4j", 0, 0.4605, 0.5]], "relaxed_in": "r²SCAN", "starting_structure": "a calculated one from the Open Quantum Materials Database"}, "ground_state": {"method": "r²SCAN", "program": "dft", "energy_above_hull_meV_per_atom": 16, "magnetic_order": "none"}, "notes_on_the_results": {"notes": ["The plasma frequency is 5.42 eV along a, 5.13 along b and 4.90 along c, with a root mean square of 5.15. On their own k-mesh, these sums have 0.26 states per eV and atom at the Fermi level.", "The resistivity times λ is 11.4 × 10⁻¹⁶ Ω m² along a, 12.8 along b and 14.0 along c, with a harmonic mean of 12.7.", "The remaining notes are on the crystal's structure and ground state.", "Another structure of this formula, one from OQMD in space group Cmmm too but with its atoms arranged differently, lies 6 meV per atom below the crystal."]}, "run_times": {"this_property": ["r²SCAN single point with band energies, 5 runs (11 atoms, 560 k-points): from 7 s (bands at 128 k-points) to 11 s (bands at 320 k-points) on 16 vCPUs (AMD EPYC), summing to 47 s.", "BoltzTraP2, band interpolation and Boltzmann transport, 3 runs (11 atoms, 6 bands): from 8 s (417 irreducible k-points) to 12 s (818 irreducible k-points) on 4 vCPUs (AMD EPYC), summing to 29 s.", "Together these used 14 vCPU-minutes."]}}